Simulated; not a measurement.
{"formula": "NbNiGa", "space_group": "P6_3/mmc", "property": "orbital make-up of the electronic states", "method": {"name": "r²SCAN, with Löwdin's projections of the states", "program": "our DFT code", "known_error": "In our tests on 61 crystals, our DFT code and VASP agreed within 0.05 eV on a centre and 1 point on a share nine times in ten, but another choice of orbitals often changes a share by 10 to 60% of itself, and typically moves a centre by 0.1 eV, or by 0.3 for an early metal's d and 0.7 for a metal's p."}, "notes": ["Our DFT code projects the states on free atoms' orbitals, made orthogonal by Löwdin's method, and our own script averages over energy, so counts and shares are approximate.", "A shell's centre is the mean energy of the middle 80% of its filled states, over all its element's atoms, and its marks are the means around their 10% and 90% points. Its count includes its share of the bonds, so a formally empty shell has one too.", "Energies are from the Fermi level, and states are counted down to −12 eV, or −17 for Nb 4d, Ga 4s and Ga 4p. A shell may have gaps between its marks, so its centre is a mean and needn't be a level. Weight in a distant band can pull a mark far out, and the centre too.", "Densities of states are of both spins, and are converged to about 5%, except beside narrow peaks and in dips. Those at the Fermi level are averaged over about 0.1 eV, so beside a steep edge they take in its tail.", "The rest of the states lies in shells that aren't named, such as most elements' outer s, or in no orbital, as between the atoms. Most metals' empty p shells aren't projected on, so their neighbours' counts and shares take in part of that weight."], "structure": {"cell": {"a": 4.204, "c": 5.555}, "sites": [["Nb", "2a", 0, 0, 0], ["Ni", "2c", "1/3", "2/3", 0.25], ["Ga", "2d", "1/3", "2/3", 0.75]], "relaxed_in": "r²SCAN", "starting_structure": "a calculated one from the Alexandria database"}, "values": {"filled_shells": {"Nb 4d": {"electrons_per_atom": 4.3, "centre_eV": -2.64, "lower_mark_eV": -5.9, "upper_mark_eV": -0.5}, "Ni 3d": {"electrons_per_atom": 8.8, "centre_eV": -2.23, "lower_mark_eV": -3.5, "upper_mark_eV": -1.0}, "Ga 4s": {"electrons_per_atom": 1.1, "centre_eV": -7.38, "lower_mark_eV": -9.0, "upper_mark_eV": -3.3}, "Ga 4p": {"electrons_per_atom": 2.5, "centre_eV": -3.25, "lower_mark_eV": -6.1, "upper_mark_eV": -0.8}}, "states_at_the_fermi_level_per_eV_per_atom": 0.81, "mean_states_per_eV_per_atom_in_ranges_from_the_fermi_level": {"−1.5 to 0 eV": 0.79, "−0.3 to 0 eV": 0.75, "0 to 0.3 eV": 0.72, "0 to 1.5 eV": 0.72}, "shares_at_the_fermi_level_percent": {"Nb 4d": 49, "Ni 3d": 32, "Ga 4p": 12, "Ga 4s": 1, "the rest": 6}, "states_at_the_fermi_level_per_eV_per_atom_of_its_element": {"Nb 4d": 1.2, "Ni 3d": 0.78, "Ga 4s": 0.033, "Ga 4p": 0.29}}, "ground_state": {"method": "r²SCAN", "program": "our DFT code", "energy_above_hull_meV_per_atom": 75, "magnetic_order": "none"}, "notes_on_the_results": {"notes": ["Within 1.5 eV of the Fermi level the density of states, per eV and atom and averaged over about 0.1 eV, is highest (1.10) at the lower end of that range. Within 1.5 eV of the Fermi level it is lowest (0.46) at +0.40 eV.", "The remaining notes are on the crystal's structure and ground state.", "The crystal lies 75 meV per atom above another structure of this formula, one from Alexandria in space group F-43m."]}, "run_times": {"this_property": ["Our DFT code, r²SCAN single point with density of states (6 atoms, 700 k-points, 3,888-point k-mesh for the density of states): 43 s on 4 vCPUs (Intel Xeon)."]}}